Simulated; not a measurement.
{"fragment": "CHCHCHCC", "formula": "C5H3", "face": "PtSi(011)", "about": "Part of a network of reactions for the thermal atomic layer deposition of PtSi on itself. The slab was cut from the crystal at rev-vdW-DF2's lattice (a = 5.657, b = 3.626, c = 5.967 Å), and is 8.2 Å thick, with its lowest 50% of atoms held and Si outermost. In rev-vdW-DF2 it had the lowest surface energy of 37 endings of 9 low-index faces that aren't polar, each in its smallest cell, at chemical potentials midway between those of the film's equilibria with its two neighbouring solids. In rev-vdW-DF2's tests of this slab with Cl, CO and an adatom, a finer k-mesh than the energies' moved an energy of adsorption by up to 0.02 eV (1.4%), and more held layers by 0.11 eV (9.7%), where the percentages are of those energies' mean size.", "method": "Plane-wave PAW DFT. rev-vdW-DF2 made the structures and vibrations, from starts that learned potentials proposed, and r²SCAN+rVV10, optB88-vdW and RPBE are single points on those structures. optB88-vdW is close kin to rev-vdW-DF2, so their agreement shows little, and RPBE has no dispersion, so it binds large fragments too weakly. A star marks what is adsorbed. Each fragment is alone in its cell on a clean face, where a film that grows is crowded and rough. Energies are electronic, with no zero-point energy unless they say so. The slab is Pt48Si48, with its lowest 48 atoms held, in a cell of 1.58 nm² by 25 Å, with a dipole correction. Its k-mesh is 2×2 shifted for structures and 2×2 shifted for energies, which are extrapolated from a Gaussian smearing of 0.2 eV. Each energy had a search for lower electronic states. rev-vdW-DF2's also tested for a magnet, and the other methods have spin only where it found one. Free molecules and solids were relaxed in rev-vdW-DF2 too, in cells and meshes of their own, and each method has one cutoff for them and the slab. Atoms count as bonded within 1.22 times the sum of their covalent radii plus 0.1 Å, and hollows of different stacking aren't told apart. Wavenumbers are with the slab held still, so by the reduced mass the stretch of a bond to one of its atoms is too low, by up to about half where that atom is much the lighter.", "search": "The learned potential PET-MAD relaxed 112 starts, which were made by docking it at random sites. It then tried 96 changes to the lowest. Another learned potential relaxed 144 more starts. DFT relaxed 5 of the proposed structures.", "known_errors": ["Against 9 binding energies of H, O and small molecules on Ru, Rh and Ir, derived from measurements, the mean absolute error was 0.33 eV (29% of the mean size) in rev-vdW-DF2, 0.49 (43%) in r²SCAN+rVV10, 0.33 (29%) in optB88-vdW and 0.29 (25%) in RPBE. In rev-vdW-DF2, all of them were too strong. RPBE's error is mostly that of NH₃ and two alkanes, which it binds too weakly or not at all. In rev-vdW-DF2, 7 differences between them of over 0.2 eV (0.61 on average) were 25% off, and 100% had the right sign. So rev-vdW-DF2 missed our pass mark (0.2 eV and 25%, with differences under 50% off and 85% right in sign). Trends between faces are barely tested. No measured case had a halogen, a precursor or a large ligand, or was on Mo or a compound.", "A random 75 early fragments were searched again, about three times as hard and from another seed. In rev-vdW-DF2 that found a state over 0.1 eV lower (3% of a mean formation energy) in 6 of them, by at most 0.8 eV. The larger ones among them had had about 50 to 65 starts on PET-MAD, where later ones have 112."], "first_starts_that_became_something_else_on_PET-MAD": {"cyclo[CCCHCHCH]*": 2, "CHCCHCC* + H*": 1, "cyclo[CH(CC)CHCH]*": 1}, "formation_energy_eV": {"reaction": "5 CH4(g) → CHCHCHCC* + 8.5 H2(g)", "rev-vdW-DF2": 6.84, "r²SCAN+rVV10": 7.45, "optB88-vdW": 6.78, "RPBE": 8.08, "range": "1.30 eV, 18% of their mean size (0.67 eV without RPBE)", "signs": "agree"}, "in_rev-vdW-DF2": {"bonded": "C to 2 Pt and 2 Si; C to 1 Si (×2)", "bonds_to_the_slab_Å": {"C1–Si(s)": [1.83, 2.41], "C1–Pt(s)": [2.1, 2.23], "C2–Si(s)": [1.89], "C7–Si(s)": [1.82]}, "own_bonds_Å": {"C1–C2": 1.44, "C2–C3": 1.39, "C3–H4": 1.09, "C3–C5": 1.42, "C5–H6": 1.1, "C5–C7": 1.39, "C7–H8": 1.09}, "bader_charge_e": -2.28, "bader_charges_e": {"C1": -0.92, "C2": -0.66, "C3": 0.0, "H4": 0.03, "C5": -0.0, "H6": 0.03, "C7": -0.79, "H8": 0.04}, "work_function_eV": {"clean": 5.07, "with_it": 4.78}, "d_band_centre_of_the_bonded_atoms_when_clean_eV": -3.4, "largest_move_of_a_slab_atom_Å": 0.87, "poses_and_their_eV_above_it_on_the_structures_mesh": [["C to 2 Pt and 2 Si; C to 1 Si (×2)", 0.0], ["C to 1 Si (×2)", 0.14], ["C to 2 Pt and 2 Si; C to 1 Si (×2)", 0.16], ["C to 1 Si (×3)", 0.3], ["C to 1 Si (×2)", 0.44]], "structure_Å": "C1 0.00 0.00 0.33; C2 0.99 0.48 1.27; C3 1.20 -0.07 2.52; H4 1.97 0.37 3.17; C5 0.49 -1.20 3.01; H6 0.73 -1.50 4.04; C7 -0.41 -1.99 2.32; H8 -0.82 -2.87 2.83; Pt(s) -0.43 1.32 -1.24; Pt(s) 1.58 -0.74 -1.06; Si(s) -0.84 -1.60 0.59; Si(s) 1.76 1.61 -0.05"}, "notes_on_the_results": {"doubts": ["It moves an atom of the slab by 0.87 Å, so it doesn't simply lie on the face as that was cut."]}, "run_times": ["a search for a fragment's poses with the learned potential PET-MAD (104 atoms): 612 s on 16 vCPUs (AMD EPYC).", "relaxations with a learned potential, and not DFT (104 atoms): 27 s on one shared H100.", "rev-vdW-DF2 relaxation of a slab, 6 runs (96 to 104 atoms): 43 to 537 s each on 16 vCPUs (AMD EPYC, Intel Xeon).", "rev-vdW-DF2 single point on a slab, with a search for lower electronic states, 3 runs (96 to 104 atoms): 25 to 925 s each on 16 vCPUs (AMD EPYC, Intel Xeon).", "r²SCAN+rVV10 single point on a slab, with a search for lower electronic states, 2 runs (96 to 104 atoms): 137 to 177 s each on 16 vCPUs (AMD EPYC).", "optB88-vdW single point on a slab, with a search for lower electronic states, 2 runs (96 to 104 atoms): 42 to 53 s each on 16 vCPUs (AMD EPYC).", "RPBE single point on a slab, with a search for lower electronic states, 2 runs (96 to 104 atoms): 25 to 38 s each on 16 vCPUs (AMD EPYC).", "rev-vdW-DF2 force constants of an adsorbate by finite differences in the DFT code, 2 runs (104 atoms): 532 to 1,836 s each on 16 vCPUs (AMD EPYC, Intel Xeon)."]}